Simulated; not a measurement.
{"formula": "TiNbO4", "space_group": "C2/m", "property": "band gap", "method": {"name": "HSE06, without phonons or spin–orbit coupling", "program": "dft", "known_error": "In our tests on seven magnetic oxides of Ti or V, HSE06's gap was 0.9 to 2.2 eV wider than the measured one."}, "notes": ["Whether the gap is direct is judged in the zone of the magnetic cell, which is twice as large as the crystal's primitive cell and folds its bands.", "HSE06 can hold up moments and open a false gap in a compound that is really a metal, as many with one d electron or a mixed valence are.", "The remaining notes are on the crystal's structure and ground state.", "r²SCAN+U can choose the wrong magnetic order, or give one to a crystal that really has none.", "A U can give moments to a compound with one d electron that really has none, as it does the metal SrVO₃, and VO₂, whose ions really pair."], "structure": {"cell": {"a": 12.516, "b": 3.92, "c": 6.696, "beta": 106.3}, "sites": [["Ti", "4i", 0.202, 0, 0.3055], ["Nb", "4i", 0.1031, 0, 0.7236], ["O", "4i", 0.0536, 0, 0.362], ["O", "4i", 0.1375, 0, 0.0056], ["O", "4i", 0.2524, 0, 0.6403], ["O", "4i", 0.3688, 0, 0.3023]], "relaxed_in": "r²SCAN+U (U = 1.4 eV on Ti)", "starting_structure": "a calculated one from the Alexandria database"}, "values": {"band_gap_eV": 1.48, "gap_type": "indirect", "least_direct_gap_eV": 1.56, "sizes_of_the_largest_moments_within_atomic_spheres_μB": {"Ti": 0.64}}, "ground_state": {"method": "r²SCAN+U", "program": "dft", "energy_above_hull_meV_per_atom": 0, "band_gap_eV": 0.8, "magnetic_order": "antiferromagnetic"}, "run_times": {"this_property": ["HSE06 single point with band energies (24 atoms, 24 k-points, bands at 7 k-points, spin-polarised): 64 s on 16 vCPUs (AMD EPYC)."]}}